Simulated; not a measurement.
{"formula": "Y2HfS5", "space_group": "Pnma", "property": "electronic permittivity and Born charges", "method": {"name": "HSE06 perturbation theory, with the ions held, on the structure from r²SCAN", "program": "dft", "known_error": "In our tests of HSE06 on 19 crystals without moments, the electronic permittivity was typically 2% from the measured one, and at worst 35% too low."}, "notes": ["The indices and the reflectance, at normal incidence, hold well below the gap and above the vibrations, and the polarisability is by Clausius and Mossotti's relation. A single permittivity is a mean over directions, and the single index and the reflectance follow from the mean electronic permittivity. The principal indices are listed lowest first, and the birefringence is their spread.", "Tensors have x along a and y in the plane of a and b, and a Born tensor is that of the atom at its site's listed position, with a row for each direction of the field. An element's sites are numbered in the structure's order.", "The structure's stability wasn't tested in HSE06.", "The values leave out spin–orbit coupling.", "The remaining notes are on the crystal's structure and ground state.", "The gap in r²SCAN is typically 20 to 30% too narrow, by our tests."], "caution": "Some of these results are doubtful; see the notes after them.", "values": {"electronic_permittivity": 7.45, "refractive_index": 2.73, "principal_refractive_indices": [2.715, 2.719, 2.753], "birefringence": 0.038, "reflectance_below_the_gap": 0.215, "electronic_polarisability_Å3_per_formula_unit": 26.4, "electronic_permittivity_tensor": [[7.39, 0, 0], [0, 7.58, 0], [0, 0, 7.37]], "born_charges_e": [{"site": "Y", "mean": 3.88, "tensor": [[3.93, -0.14, 0.15], [0.11, 3.84, 0.23], [0.05, 0.28, 3.87]]}, {"site": "Hf", "mean": 4.63, "tensor": [[4.51, 0, 0.18], [0, 5.4, 0], [0.46, 0, 3.97]]}, {"site": "S1", "mean": -2.51, "tensor": [[-2.57, 0, -0.21], [0, -2.59, 0], [0.18, 0, -2.36]]}, {"site": "S2", "mean": -2.53, "tensor": [[-2.25, 0, -0.16], [0, -2.59, 0], [-0.17, 0, -2.75]]}, {"site": "S3", "mean": -2.49, "tensor": [[-2.81, 0, 0.02], [0, -2.51, 0], [0.08, 0, -2.15]]}, {"site": "S4", "mean": -2.43, "tensor": [[-2.37, -0.03, -0.41], [-0.11, -2.7, 0.42], [-0.32, 0.26, -2.22]]}]}, "structure": {"cell": {"a": 11.546, "b": 7.736, "c": 7.257}, "sites": [["Y", "8d", 0.1788, 0.0026, 0.0217], ["Hf", "4c", 0.4946, 0.25, 0.0749], ["S", "4c", 0.2069, 0.25, 0.3109], ["S", "4c", 0.3192, 0.25, 0.8326], ["S", "4c", 0.4965, 0.25, 0.4466], ["S", "8d", 0.0933, 0.0357, 0.6602]], "relaxed_in": "r²SCAN", "starting_structure": "a measured one from the Crystallography Open Database"}, "ground_state": {"method": "r²SCAN", "program": "dft", "energy_above_hull_meV_per_atom": 12, "magnetic_order": "none"}, "notes_on_the_results": {"notes": ["Those differ slightly, which adds to the error of any difference between the runs, and can by itself fail a check.", "The field's k-mesh was a little too coarse. So HSE06's response is corrected by two thirds of the change that r²SCAN shows from that mesh to a converged one, since HSE06's electronic permittivity changed by about that share in our tests. Uncorrected, the mean electronic permittivity is 7.22."]}, "run_times": {"this_property": ["HSE06 single point (32 atoms, 8 k-points): 42 s on 16 vCPUs (Intel Xeon).", "HSE06 DFPT permittivity and Born charges with their ground state (32 atoms, 8 k-points): 44 min on 32 vCPUs (Intel Xeon).", "r²SCAN DFPT permittivity and Born charges with their ground state (32 atoms, 8 k-points): 5.0 min on 16 vCPUs (Intel Xeon).", "r²SCAN DFPT permittivity and Born charges with their ground state (32 atoms, 24 k-points, further k-points of its own for the field's response): 2.1 min on 16 vCPUs (AMD EPYC).", "Together these used 25 vCPU-hours."]}}